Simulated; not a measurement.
{"formula": "Na5InBr6", "space_group": "C2/m", "property": "orbital make-up of the electronic states", "method": {"name": "r²SCAN+rVV10, with Löwdin's projections of the states", "program": "our DFT code", "known_error": "In our tests on 61 crystals, our DFT code and VASP agreed within 0.05 eV on a centre and 1 point on a share nine times in ten, but another choice of orbitals often changes a share by 10 to 60% of itself, and typically moves a centre by 0.1 eV, or by 0.3 for an early metal's d and 0.7 for a metal's p."}, "notes": ["Our DFT code projects the states on free atoms' orbitals, made orthogonal by Löwdin's method, and our own script averages over energy, so counts and shares are approximate.", "A shell's centre is the mean energy of the middle 80% of its filled states, over all its element's atoms, and its marks are the means around their 10% and 90% points. Its count includes its share of the bonds, so a formally empty shell has one too.", "Energies are from the valence-band top, and states are counted down to −17 eV. A shell may have gaps between its marks, so its centre is a mean and needn't be a level. Weight in a distant band can pull a mark far out, and the centre too.", "The shares of the highest filled and the lowest empty state are means over any states that are degenerate with them. Those within 0.3 eV can differ, since a flatter band nearby can outweigh that state.", "The rest of the states lies in shells that aren't named, such as most elements' outer s, or in no orbital, as between the atoms. At the lowest empty state it is so large that the named shells are a poor description. Most metals' empty p shells aren't projected on, so their neighbours' counts and shares take in part of that weight.", "These states are calculated without spin–orbit coupling, which would split Br 4p and In 5p.", "The remaining notes are on the crystal's structure and ground state.", "The gap of a halide in r²SCAN+rVV10 is typically 25 to 35% too narrow, by our tests."], "structure": {"cell": {"a": 7.413, "b": 12.821, "c": 7.378, "beta": 109.71}, "sites": [["Na", "2a", 0, 0, 0], ["Na", "4g", 0, 0.3385, 0], ["Na", "4h", 0, 0.1681, 0.5], ["In", "2d", 0, 0.5, 0.5], ["Br", "4i", 0.2348, 0, 0.763], ["Br", "8j", 0.2357, 0.1769, 0.241]], "relaxed_in": "r²SCAN+rVV10", "starting_structure": "a calculated one from the Alexandria database"}, "values": {"filled_shells": {"In 5s": {"electrons_per_atom": 1.9, "centre_eV": -2.32, "lower_mark_eV": -4.7, "upper_mark_eV": -0.1}, "In 5p": {"electrons_per_atom": 0.9, "centre_eV": null, "lower_mark_eV": null, "upper_mark_eV": -2.4}, "Br 4p": {"electrons_per_atom": 5.7, "centre_eV": -2.59, "lower_mark_eV": -3.5, "upper_mark_eV": -1.9}}, "shares_within_0.3_eV_of_the_valence_band_top_percent": {"Br 4p": 48, "In 5s": 48, "the rest": 4}, "shares_within_0.3_eV_of_the_conduction_band_bottom_percent": {"In 5p": 52, "Br 4p": 9, "In 5s": 1, "the rest": 38}, "shares_of_the_highest_filled_state_percent": {"Br 4p": 51, "In 5s": 46, "the rest": 3}, "shares_of_the_lowest_empty_state_percent": {"In 5p": 50, "Br 4p": 9, "the rest": 41}}, "ground_state": {"method": "r²SCAN+rVV10", "program": "our DFT code", "energy_above_hull_meV_per_atom": 31, "magnetic_order": "none"}, "notes_on_the_results": {"notes": ["Part of In 5p lies far down, among the s bands, which pull its lower mark down to −14.7 eV, and can pull its centre too, which comes out at −4.76 eV, so neither is given as a value."]}, "run_times": {"this_property": ["Our DFT code, r²SCAN+rVV10 single point with density of states (12 atoms, 4×4×4 k-mesh, 648-point k-mesh for the density of states): 28 s on 16 vCPUs (Intel Xeon)."]}}